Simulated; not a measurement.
{"formula": "C11H10O3", "space_group": "P2_1", "property": "point defect", "of": {"defect": "N on O's site", "site": ["O", "2a", 0.2066, 0.9955, 0.9054]}, "method": {"name": "r²SCAN+rVV10 supercell at one k-point, searched from several starting structures in PBEsol, corrected for its size, and set against HSE06's band edges", "program": "VASP 6.6.1, with our DFT code for the band edges and the permittivity, and pydefect 0.10.1 for the correction", "known_error": "Twenty-four acceptors' levels were 0.26 eV from measured ones on average, and mostly too deep; formation energies were 0.5 eV off for Schottky and Frenkel pairs, nearly all in halides, and a like calculation of neutral oxygen vacancies was 0.8 eV off."}, "notes": ["The remaining notes are on the crystal's structure and ground state.", "In a crystal of molecules, the gap in r²SCAN+rVV10 was typically 35 to 45% narrower than by G₀W₀ in our tests."], "caution": "Some of these results are doubtful; see the notes after them.", "values": {"host_band_gap_eV": 2.65, "stable_charges": [0, -1], "transition_levels": [{"charges": "0/-1", "above_valence_band_eV": 1.65, "below_conduction_band_eV": 1.0}], "formation_energy_with_fermi_level_at_valence_band_top_eV": {"+1": 2.66, "0": 2.03, "-1": 3.67}, "formation_energy_with_fermi_level_in_mid_gap_eV": 2.03, "growth_for_these_energies": {"chemical_potentials_from_elements_at_0_K_eV": {"N": -1.03, "O": -2.56}, "in_equilibrium_with": ["the phases into which the crystal would decompose, in its place", "elemental C", "N₂ gas at 1000 K and 1 bar", "solid CH₄ from the Materials Project", "solid H₂O from the Materials Project"]}, "unpaired_electrons": {"0": 1, "-1": 0}, "capture_of_a_carrier": {"charge_before": -1, "captures": "hole", "zero_phonon_line_eV": 1.65, "relaxation_energy_eV": 0.52, "mean_phonon_energy_meV": 85, "huang_rhys_factor": null, "classical_barrier_to_nonradiative_capture_eV": 0.61, "emission_peak_if_radiative_eV": 1.12, "emission_width_at_300_K_eV": 0.51}}, "structure": {"cell": {"a": 7.107, "b": 6.103, "c": 10.294, "beta": 99.34}, "sites": [["C", "2a", 0.0067, 0.0001, 0.0682], ["C", "2a", 0.0017, 0.5, 0.7923], ["C", "2a", 0.058, 0.5159, 0.5076], ["C", "2a", 0.0956, 0.5032, 0.3801], ["C", "2a", 0.1714, 0.481, 0.75], ["C", "2a", 0.2097, 0.9963, 0.0342], ["C", "2a", 0.2024, 0.4715, 0.615], ["C", "2a", 0.2764, 0.4428, 0.3565], ["C", "2a", 0.3842, 0.4126, 0.5898], ["C", "2a", 0.3901, 0.9841, 0.8632], ["C", "2a", 0.4201, 0.3972, 0.4616], ["H", "2a", -0.0144, 0.5377, 0.297], ["H", "2a", 0.0834, 0.0607, 0.4752], ["H", "2a", 0.1325, 0.0081, 0.2744], ["H", "2a", 0.2981, 0.4667, 0.8247], ["H", "2a", 0.301, 0.4314, 0.2555], ["H", "2a", 0.3592, 0.9915, 0.7563], ["H", "2a", 0.4794, 0.1216, 0.9023], ["H", "2a", 0.4607, 0.8304, 0.8955], ["H", "2a", 0.4389, 0.8506, 0.5556], ["H", "2a", 0.4966, 0.3815, 0.6723], ["O", "2a", 0.1309, 0.4998, 0.0206], ["O", "2a", 0.2066, 0.9955, 0.9054], ["O", "2a", 0.3533, 0.9928, 0.116]], "relaxed_in": "r²SCAN+rVV10", "starting_structure": "a measured one from the Crystallography Open Database"}, "ground_state": {"method": "r²SCAN+rVV10", "program": "our DFT code", "energy_above_hull_meV_per_atom": 234, "magnetic_order": "none"}, "notes_on_the_results": {"notes": ["Charges from +1 to −1 were calculated, in a supercell of 96 atoms whose images lie 9.4 Å apart. There, at one mean-value k-point, away from Γ, VASP relaxed eleven defect structures with PBEsol, and then, with r²SCAN+rVV10, the best at each charge that the defect held. A relaxation stops, often at its first step in the second functional, once it is predicted to gain under 4 meV more in the first or 8 meV in the second, and that gain is counted. One that runs out of steps may have up to 50 meV left. The size correction (after Kumagai and Oba) uses a static permittivity of 3.2 to 5.3 by axis. Of three sites it is on the one that is lowest at a charge of −1, by 1.06 and 1.24 eV in PBEsol. Its other charges were started only there, and on another site its levels may differ.", "Aligned by the mean electrostatic potential, HSE06's valence-band top lies 0.27 eV below r²SCAN+rVV10's, and its conduction-band bottom 0.38 eV above r²SCAN+rVV10's, whose gap is 2.00 eV with the supercell's settings. Unless it is said below, a deep level stays put while those edges move, so its depth changes by that edge's shift.", "At a charge of −1, it has 2 C at 1.31 to 1.44 Å, where O had 2 C at 1.32 to 1.44 Å. At a charge of 0, with one unpaired electron and 58% of the atoms' spin on one N, it has 2 C at 1.35 to 1.43 Å, where O had 2 C at 1.32 to 1.44 Å, and lies 0.3 Å off the site.", "By these energies the crystal can't form from H₂ and O₂ at 1000 K and 1 bar (−0.71 eV for H and −1.10 eV for O), so, of the growths that its competing phases allow, the one that needs the least of those gases is taken, whether or not it is the best. These energies put the crystal 234 meV per atom above its competing phases of other formulas, so it is taken as level with them, which narrows the chemical potentials' range or fixes them.", "At a charge of −1 the defect can capture a hole from the valence-band top, which frees 1.65 eV. The atoms then move, by 2.7 amu^½ Å in mass-weighted distance, and give 0.52 eV to phonons, so the emission peaks at 1.12 eV. Of that relaxation, 0.12 eV is the correction for the cell's size, mostly for the ions' polarisation beyond it. The motion and its forces are only those within the cell. By the forces that set off that motion, the phonons' mean energy is 85 meV, and so the Huang–Rhys factor is 6.2. That makes the band 0.49 eV wide at half its height in the cold, and 0.51 eV at 300 K. The two states' parabolas cross 0.61 eV up, which is the classical barrier to capture without light. Any error in HSE06's gap passes into these energies. Stiff modes rule the phonons' mean energy, and far softer ones the atoms' motion, so that Huang–Rhys factor can't be trusted. In our tests in GaN, this method's emission peaks were 0.15 to 0.9 eV too low.", "No growth is in equilibrium with so unstable a crystal. Its own atoms' chemical potentials are on average 0.23 eV higher than those that are used, and one element's may be many times that, which would shift the formation energies, but not the levels.", "Only the nearest neighbours are listed, so longer bonds may be left out. HSE06 often makes so wide a gap too narrow, by a few tenths of an eV or, in the widest, by over 2 eV, so levels may lie further from one edge or both than is given, and one just inside the true gap may be missed. The edges' error also passes into the formation energies of charged states, and of those with a shallow or localised carrier.", "The remaining notes are on the crystal's structure and ground state.", "Its volume ends 9% smaller and its cell's b ends 7% shorter than in the measured structure from which it began. The calculation leaves out thermal and zero-point expansion."]}, "run_times": {"this_property": ["Our DFT code, r²SCAN single point, 2 runs (48 atoms): 10 s (24 k-points) and 17 s (90 k-points) on 16 vCPUs (Intel Xeon).", "Our DFT code, r²SCAN single point with band energies, 3 runs (48 atoms): from 15 s (48 k-points, bands at 4 k-points) to 19 s (24 k-points, bands at 76 k-points) on 16 vCPUs, summing to 52 s.", "Our DFT code, HSE06 single point with band energies (48 atoms, 24 k-points, bands at 2 k-points): 8.4 min on 16 vCPUs (Intel Xeon).", "Our DFT code, r²SCAN DFPT Γ-point phonons, permittivity and Born charges with their ground state (48 atoms, 36 k-points, further k-points of its own for the field's response): 3.9 min on 16 vCPUs (Intel Xeon).", "pydefect, finite-size charge corrections, 11 runs: 2 to 3 s each on 4 vCPUs (AMD EPYC), summing to 26 s.", "Its runs, timed or not, include those on the perfect crystal, and any on an element, but not those behind its hull of competing phases."]}}